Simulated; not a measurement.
{"formula": "C4H8Br2O2Zn", "space_group": "P2_1/c", "property": "Bader charges", "method": {"name": "r²SCAN+rVV10, with Bader's analysis of the density", "program": "our DFT code", "known_error": "In our tests on over 100 crystals, our DFT code's and VASP's mean charges of an element differed by 0.01 e in the median, and by about 0.3 e at most, in perchlorates, where our DFT code's match a calculation with all the electrons."}, "notes": ["A Bader charge is not an oxidation state: in a salt it's usually smaller, and in an alloy it also counts how the atoms share the space.", "Our own script averages the atoms' charges, and gives any maximum of the density on a bond between two like atoms of a non-metal or metalloid to those atoms.", "The remaining notes are on the crystal's structure and ground state.", "The gap in r²SCAN+rVV10 is typically 20 to 30% too narrow, by our tests."], "values": {"mean_charges_e": {"Zn": 1.14, "H": 0.08, "C": 0.42, "O": -1.12, "Br": -0.6}, "mean_basin_volumes_Å3": {"Zn": 12.9, "H": 6.4, "C": 7.8, "O": 11.9, "Br": 40.4}}, "structure": {"cell": {"a": 7.065, "b": 11.779, "c": 11.086, "beta": 119.25}, "sites": [["Zn", "4e", 0.1151, 0.1836, 0.2694], ["H", "4e", 0.1324, 0.5561, 0.8442], ["H", "4e", 0.1464, 0.1326, 0.9787], ["H", "4e", 0.2242, 0.6167, 0.572], ["H", "4e", 0.2382, 0.5066, 0.0173], ["H", "4e", 0.2761, 0.5537, 0.444], ["H", "4e", 0.3545, 0.0805, 0.1415], ["H", "4e", 0.4047, 0.6925, 0.0191], ["H", "4e", 0.4896, 0.6397, 0.902], ["C", "4e", 0.1765, 0.5498, 0.4941], ["C", "4e", 0.1912, 0.0655, 0.0562], ["C", "4e", 0.2783, 0.5279, 0.9363], ["C", "4e", 0.4523, 0.6169, 0.9838], ["O", "4e", 0.045, 0.0705, 0.1129], ["O", "4e", 0.3521, 0.0742, 0.3986], ["Br", "4e", 0.1818, 0.6817, 0.1955], ["Br", "4e", 0.2878, 0.1545, 0.7544]], "relaxed_in": "r²SCAN+rVV10", "starting_structure": "a measured one from the Crystallography Open Database"}, "ground_state": {"method": "r²SCAN+rVV10", "program": "our DFT code", "energy_above_hull_meV_per_atom": 164, "magnetic_order": "none"}, "run_times": {"this_property": ["Our DFT code, r²SCAN+rVV10 single point with Bader charges (68 atoms, 48 k-points): 42 s on 16 vCPUs (AMD EPYC)."]}}